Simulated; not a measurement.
{"formula": "BaSr2O", "space_group": "Fd-3m", "property": "a calculation that gave no result", "of": {"calculation": "a calculation of field gradients", "settings": {"element": "Sr", "spin_orbit": false}}, "method": {"name": "a calculation of field gradients, for the crystal as relaxed in r²SCAN+rVV10", "program": "dft"}, "notes": ["The remaining notes are on the crystal's structure and ground state.", "r²SCAN+rVV10 can give a metal moments that are too large, or that the real one lacks, and can choose the wrong order."], "caution": "The crystal's structure or ground state is in some doubt; see the notes after the results.", "structure": {"origin_choice": 2, "cell": {"a": 11.108}, "sites": [["Ba", "8a", 0.125, 0.125, 0.125], ["Sr", "16d", 0.5, 0.5, 0.5], ["O", "8b", 0.375, 0.375, 0.375]], "relaxed_in": "r²SCAN+rVV10", "starting_structure": "a calculated one from the Alexandria database"}, "ground_state": {"method": "r²SCAN+rVV10", "program": "dft", "energy_above_hull_meV_per_atom": 159, "magnetic_order": "antiferromagnetic"}, "notes_on_the_results": {"notes": ["The electrons settled in another state when they were calculated again.", "The remaining notes are on the crystal's structure and ground state.", "In its magnetic order, a distortion strains the crystal by up to 1.6% and shifts atoms by up to 0.06 Å, which is averaged out in the structure that is given."]}, "run_times": {"this_calculation": ["r²SCAN+rVV10 single point with electric field gradients, 2 runs (16 atoms, 280 k-points, spin-polarised): 4.7 to 5.0 min each on 16 vCPUs (AMD EPYC)."]}}